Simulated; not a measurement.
{"formula": "RbEu2Br5", "space_group": "I4/mcm", "property": "band gap", "method": {"name": "HSE06, without phonons or spin–orbit coupling", "program": "our DFT code", "known_error": "In our tests on three rock-salt chalcogenides of divalent europium, HSE06's gap was 1 to 1.5 eV narrower than the measured one, and we have no test on its other compounds."}, "notes": ["With divalent europium this gap depends on the code: VASP's is usually about 0.3 eV narrower than our DFT code's.", "HSE06 with spin–orbit coupling isn't set up here for magnets.", "Coordinates of k are in the reciprocal axes of the conventional cell.", "The remaining notes are on the crystal's structure and ground state.", "r²SCAN can make the volume of a compound of divalent Eu 5% too small.", "r²SCAN puts europium's filled 4f states too high, so the real gap may be much wider than r²SCAN's.", "r²SCAN+rVV10 can choose the wrong magnetic order, or give one to a crystal that really has none."], "caution": "The crystal's structure or ground state is in some doubt; see the notes after the results.", "values": {"band_gap_eV": 3.27, "gap_type": "direct", "valence_top_at": "zone-boundary point k = (0, 0, 1)", "conduction_bottom_at": "zone-boundary point k = (0, 0, 1)", "least_direct_gap_eV": 3.27, "band_gap_with_spin_orbit_eV": null}, "structure": {"cell": {"a": 8.39, "c": 14.215}, "sites": [["Rb", "4a", 0, 0, 0.25], ["Eu", "8h", 0.1556, 0.6556, 0], ["Br", "4c", 0, 0, 0], ["Br", "16l", 0.1486, 0.6486, 0.3655]], "relaxed_in": "r²SCAN+rVV10", "starting_structure": "a calculated one from the Open Quantum Materials Database"}, "ground_state": {"method": "r²SCAN+rVV10", "program": "our DFT code", "energy_above_hull_meV_per_atom": 18, "band_gap_eV": 1.12, "magnetic_order": "ferromagnetic", "kind_of_order_is_decided_in_this_method": false}, "notes_on_the_results": {"notes": ["Both edges belong to the majority spin.", "The remaining notes are on the crystal's structure and ground state.", "The crystal lies 18 meV per atom above another structure of this formula, one built by analogy with a form of RbSr₂Br₅, in space group P2_1/c.", "The magnetic order is undecided, since the lowest states are too close to rank with confidence."]}, "run_times": {"this_property": ["Our DFT code, HSE06 single point with band energies (16 atoms, 16 k-points, bands at 3 k-points, spin-polarised): 50 s on 16 vCPUs (Intel Xeon)."]}}